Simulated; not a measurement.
{"property": "XPS core-level shifts at a defect", "host": "monoclinic ZrO₂", "formula": "ZrO2", "space_group": "P2_1/c", "defect": "an interstitial O", "symbol": "O_i(+2)", "charge": 2, "series": ["Core-level shifts of the host's atoms around native defects in monoclinic ZrO₂"], "method": "Every value is calculated by DFT, and not measured, in the plane-wave PAW program VASP 6.6.1. The cell has 144 sites, on a lattice from r²SCAN in our DFT code, with one mean-value k-point, a cutoff of 410 eV and the PAW files O and Zr_sv. The start is the lowest state of this charge in an earlier search of many sites, shapes and spins, in r²SCAN and HSE06. Its relaxation is in the meta-GGA r²SCAN, as a closed shell. That state's bonds, charges and core levels are used to choose at most three atoms, within 5.5 Å of the defect. On that structure, r²SCAN, the screened hybrid HSE06 and the GGA PBEsol give each one's binding energy as the difference of two total energies (ΔSCF), without and with a whole core hole. Its electron leaves the cell, the valence electrons relax, and the atoms and the other core electrons are held. The hole has no spin, and there is no spin–orbit coupling. Such an energy holds a constant of the PAW file, so only its shift is given, from a reference in the same supercell. Our own code aligns each cell with the perfect one by its far atoms' core levels, and takes out the potential of a charged defect's images, as Kumagai and Oba's point charges (Phys. Rev. B 89, 195205) in the crystal's calculated static permittivity. Bader charges are from critic2, with the smooth valence density summed in the whole density's basins, so they can differ from all-electron ones. The warm-ups start from neutral atoms' density, which in a charged cell draws a harmless warning from VASP's mixer (BRMIX).", "definitions": "A positive shift is to a higher binding energy. It's that between two peaks of one sample, with one Fermi level, in the limit of few defects. A defect that moves the Fermi level also moves all the peaks together, which isn't counted. A charged defect's own potential is counted, with no screening by free carriers or by a nearby defect of the other sign. The initial-state part is from the Kohn–Sham core level in the ground state, and the screening part is the rest, which is negative where the electrons screen the hole better than at the reference. The final state is the one that an SCF with a closed shell reached, and there are no satellites, widths or intensities. Few atoms lie beside a dilute defect, so a shift doesn't show that its peak could be seen. A small v is a vacancy.", "lab_check": "This method missed its lab check, whose mark was a mean miss of 25%. On 36 shifts of a host's atom with one or two known bonds changed, r²SCAN's mean miss was 0.63 eV, or 56% of the measured shifts' mean size (59% in HSE06 and 52% in PBEsol). Of the 34 that were measured at 0.3 eV or more, it gave 33 the right sign and 1 almost no shift, but it gave the smaller shift of Si–H in silicon the wrong sign. All are lines of O, C, Si, Ge or As, so no metal's line was checked, and none was measured at a lone defect in a bulk crystal. They are of the same bond at a surface, at an interface or in a film, where its strain, screening and charge differ. Our shift was too large in 13 of the 14 where our defect was charged (mostly O–H), and too small in 15 of the 22 where it was neutral. On 6 shifts between two forms of a guest, mostly in heavily doped or implanted samples, r²SCAN's mean miss was 2.55 eV (89%), with every sign right. Most of that miss is from two shifts in SiO₂ between forms of opposite charge, which it made about 2.5 times too large.", "known_error": "In our tests in r²SCAN, a cell about twice as large moved 35 shifts at 16 charged defects by a mean 0.02 eV (1.5% of their mean size) and at most 0.08, and 12 shifts at 6 neutral ones by a mean 0.04 eV (6%) and at most 0.15, at a deep defect in silicon. A cutoff of 600 eV with harder PAW files for the light elements moved 20 shifts by a mean 0.01 eV (0.7%). Like atoms' core levels in the perfect cells differ by up to 0.04 eV, and mostly by under 0.01, so a shift of under 0.1 eV means little. Searching 61 defects again, with three times the random moves, found a lower state at 7 of their 183 stable charges (4%).", "lines": [{"line": "O 1s", "atom": "O1", "which": "part of the defect itself, on no site of O's own or sharing one", "neighbours_in_r²SCAN": "2 O at 1.47 to 1.49 Å and 2 Zr at 2.29 to 2.60 Å", "Bader_charge_in_r²SCAN_e": -0.16, "against": "the mean line of O's sites in the perfect crystal", "note": "With the hole the lowest empty level lies only 0.08 eV in r²SCAN and 0.03 eV in PBEsol above the highest filled one, at this k-point, and the far atoms feel only part of the charge that they do of a hole in the perfect crystal (71% in PBEsol). So some charge may have fallen towards that hole, or another final state may lie close by, and this shift is less sure.", "shift_eV": {"r²SCAN": 5.64, "HSE06": 6.12, "PBEsol": 5.36}, "agreement_between_methods": "The three methods agree on the sign. They span 0.76 eV, or 13% of their mean size.", "parts_in_r²SCAN_eV": {"initial_state": 6.02, "screening": -0.38}, "alignment_and_images_included_in_r²SCAN_eV": 0.38, "reference_sites_in_r²SCAN": [{"share": 0.5, "neighbours": "4 Zr at 2.15 to 2.27 Å", "Bader_charge_e": -1.36, "shift_from_the_mean_eV": 0.22}, {"share": 0.5, "neighbours": "3 Zr at 2.05 to 2.16 Å", "Bader_charge_e": -1.3, "shift_from_the_mean_eV": -0.22}]}, {"line": "Zr 3d", "atom": "Zr4", "which": "the Zr whose bonds the defect changes most, or one of several such, which is on or near a site of its own, 2.3 Å from the nearest part of the defect", "neighbours_in_r²SCAN": "8 O at 2.05 to 2.29 Å", "Bader_charge_in_r²SCAN_e": 2.63, "against": "the line of Zr in the perfect crystal", "shift_eV": {"r²SCAN": 0.64, "HSE06": 0.72, "PBEsol": 0.57}, "agreement_between_methods": "The three methods agree on the sign. They span 0.15 eV, or 23% of their mean size.", "parts_in_r²SCAN_eV": {"initial_state": 0.64, "screening": 0.0}, "alignment_and_images_included_in_r²SCAN_eV": 0.37, "reference_sites_in_r²SCAN": [{"neighbours": "7 O at 2.05 to 2.27 Å", "Bader_charge_e": 2.66}]}], "structure_in_r²SCAN": {"shape": "One O lies between the sites, with 2 O at 1.47 to 1.49 Å and 2 Zr at 2.29 to 2.60 Å.", "largest_force_eV_per_Å": 0.03, "triplet_above_the_closed_shell_at_this_structure_and_k_point_eV": 2.97, "nearest_and_most_shifted_atoms": {"columns": "atom, x, y and z (Å from the defect's middle), Bader charge (e), and initial-state shift (eV; O 1s and Zr 3d) from its own site in the perfect crystal, or for one of the defect's own atoms from its reference", "rows": ["O1 0.000 0.000 0.000 -0.16 +6.02", "O2 0.328 -1.361 -0.437 -0.68 +3.60", "O3 -0.062 0.891 -1.196 -0.72 +3.52", "Zr4 1.967 0.028 -1.169 +2.63 +0.64", "O5 0.031 -0.767 2.282 -1.27 +0.40", "O6 -0.521 1.996 1.283 -1.27 +0.31", "Zr7 -1.666 0.399 1.962 +2.68 +0.41", "O8 -2.366 -1.117 0.558 -1.35 +0.27", "O9 2.405 1.491 0.287 -1.35 +0.39", "O10 2.753 -1.083 0.512 -1.36 +0.57", "Zr11 1.268 -2.255 1.605 +2.66 +0.54", "O12 -1.908 -1.164 -2.084 -1.35 +0.44", "Zr13 -1.318 2.707 -0.602 +2.66 +0.53", "Zr14 -1.405 -2.712 -0.689 +2.64 +0.33", "O15 0.964 -0.669 -2.956 -1.30 +0.43", "O16 -2.814 1.452 0.326 -1.35 +0.34", "O17 2.806 1.527 -2.336 -1.34 +0.61", "O18 3.343 -1.169 -2.105 -1.34 +0.54"]}, "primitive_cell_Å": ["5.1534 0.0000 -0.0098", "0.0000 5.2249 0.0000", "-0.8617 0.0000 5.2606"], "supercell_matrix": [[-1, -2, -1], [1, -2, 1], [-2, 1, 1]], "nearest_image_Å": 12.5}, "run_times": ["r²SCAN relaxation in VASP, with core levels and a triplet's single point (145 atoms): 823 s on 16 vCPUs (AMD EPYC).", "r²SCAN relaxation of the perfect cell in VASP, with core levels and Bader charges (144 atoms): 405 s on 16 vCPUs (AMD EPYC).", "r²SCAN single point in VASP, and its Bader charges in critic2, 2 runs (144 to 145 atoms): 259 to 312 s each on 16 vCPUs (AMD EPYC).", "r²SCAN single points without a core hole and with each, in VASP, from a semilocal warm-up, 3 runs (144 to 145 atoms): 577 to 603 s each on 16 vCPUs (AMD EPYC).", "HSE06 single point without a core hole, in VASP, from a semilocal warm-up, 2 runs (144 to 145 atoms): 887 to 1,351 s each on 16 vCPUs (AMD EPYC).", "HSE06 single point with a core hole, in VASP, from a semilocal warm-up, 5 runs (144 to 145 atoms): 958 to 1,271 s each on 16 vCPUs (AMD EPYC).", "PBEsol single points without a core hole and with each, in VASP, from a semilocal warm-up, 3 runs (144 to 145 atoms): 239 to 979 s each on 16 vCPUs (AMD EPYC, Intel Xeon).", "PBEsol single point without a core hole, in VASP, from a semilocal warm-up (144 atoms): 140 s on 16 vCPUs (AMD EPYC)."]}